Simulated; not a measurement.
{"material": "amorphous SiO₂/largely crystalline HfO₂ with an oxide layer of 75% Sc and 25% Mg", "family": "dipole layers between amorphous silica and largely crystalline hafnia", "design": {"dopant": "Mg", "codopant": "Sc", "share": 75}, "added_cations_1e14_per_cm2": {"Mg": 1.81, "Sc": 5.44}, "method": "Learned potentials made this structure. NEP89 quenched the two films, and PET-MAD relaxed them, and then, with every mass set to 25 u, melted the middle of the stack at 5000 K, held it at 3200 K for 4.5 ps, cooled it to 1400 K in 9 ps and then to 100 K, and relaxed it. r²SCAN at 500 eV (PAW, Γ point, dipole correction) then relaxed it for up to 12 steps, towards 0.12 eV/Å. Atoms tagged 0 stayed where the potentials put them, and those tagged 2 moved as one body. The undoped stacks' and crystalline oxides' values were calculated beforehand in the DFT code, with the same PAW files. A threshold shift is the vacuum step of a blank, which is the same stack with a layer of HfO₂, less this stack's.", "check_against_measurements": "This method missed its check: for six elements, differences between mean shifts were 0.32 V off, where 0.25 was allowed and predicting no change gives 0.44. That supports a large change's direction, and not its size. The other quantities are unchecked. Measured with Sc alone, in other stacks: −0.05 V for a whole film of its oxide, with fixed charge taken out (Adachi et al., ECS Transactions 11(4), 157, 2007).", "limits": "There is no silicon channel, gate metal or fixed charge, and the layer was put at the interface by hand. The potentials have no explicit long-range electrostatics. PET-MAD's energies favour large dipoles more than r²SCAN's do, so it probably exaggerates differences between layers. The slab's free faces can set its gap. The melt's height is fixed by an assumed volume for each oxide, which the added thickness mostly repeats.", "note": "This is one small glass. Its step scatters from glass to glass by 0.6 to 1.2 V, depending on the layer, so only the mean of many is a prediction. A state's shares are as the DFT code divides it among the atoms, and another division would give other shares.", "zero_of_the_shifts": "The blank only adds HfO₂ to HfO₂, which should shift nothing, yet its vacuum step lies 0.26 ± 0.05 V from that of the stack with no layer, for an unknown cause. So the zero of these shifts is unsure by about that much, and those from the blank were mostly more negative than the measured ones. This layer's mean shift is negative from the blank and positive from the stack with no layer, so the calculation doesn't show which way it moves a threshold.", "threshold_shift_of_all_cells_V": {"mean": -0.183, "standard_error": 0.07, "cells": 128, "mean_from_the_stack_with_no_layer": 0.082}, "r2SCAN": {"vacuum_step_hafnia_less_silica_eV": -0.675, "slab_gap_eV": 4.315, "highest_filled_state_shares": {"Si": 0.01, "O": 0.95, "Hf": 0.03, "Mg": 0.0, "Sc": 0.0}, "lowest_empty_state_shares": {"Si": 0.0, "O": 0.39, "Hf": 0.61, "Mg": 0.0, "Sc": 0.0}, "threshold_shift_V": -0.853, "largest_force_left_eV_per_angstrom": 0.086, "dopants": {"Mg": {"effective_coordination_number": 4.2, "oxygen_bond_angstrom": 1.993, "share_of_its_oxygens_on_Si": 0.33, "share_of_its_oxygens_on_Hf": 0.78}, "Sc": {"effective_coordination_number": 4.17, "oxygen_bond_angstrom": 2.013, "share_of_its_oxygens_on_Si": 0.62, "share_of_its_oxygens_on_Hf": 0.57}}, "Si_O_Si_bridges": 39, "oxygens_on_one_Si": 18, "O_O_bonds": 0}, "structure_from_the_learned_potentials": {"cell_angstrom": [10.5, 10.5, 29.0], "elements": "Si O O O O O O O O O Si O Si O O Si Si Si O O O O Si O O O O O Si O O Si O O O Si Si O O O O O O O O Si O Si O O Si Si Si O Si Si Si Si O O Si O O Si O O O Si O O Si O O O Hf Hf Hf O O Hf Hf O O O O Hf O O O Hf O O Hf O O O Hf O O Hf Hf Hf O Hf O O O O Hf O Hf O O O Hf Hf O O O O Hf O Hf O Hf O O O O Hf O O O O O O O Hf O O O O Hf Hf O O O Mg O O Sc Mg O Sc O O Sc O Sc O Sc O Sc", "tags": "1011111110001011000010010010010011111100010010001011111110001100110001112112111111112222111212121212212112212222211121222121221212221121112112221111111111111111111", "positions_angstrom": [[6.591, 3.981, 11.629], [1.604, 3.578, 8.824], [9.148, 1.593, 9.768], [0.073, 3.558, 10.958], [7.013, 5.206, 12.609], [8.018, 9.691, 10.014], [7.282, 0.298, 12.218], [6.136, 4.524, 10.16], [5.4, 9.454, 10.746], [5.848, 6.997, 9.187], [1.526, 3.075, 7.291], [8.261, 9.441, 5.56], [9.369, 2.446, 11.087], [1.726, 1.472, 7.226], [10.056, 6.506, 11.851], [1.39, 6.944, 16.236], [8.939, 3.014, 6.206], [4.393, 4.19, 7.233], [9.164, 0.213, 7.683], [5.529, 4.785, 6.174], [4.32, 1.291, 10.639], [5.599, 0.946, 6.388], [9.341, 0.075, 6.065], [2.677, 6.521, 15.381], [7.541, 5.536, 7.744], [2.897, 3.779, 6.627], [4.635, 0.792, 13.287], [0.413, 10.182, 5.803], [8.28, 0.438, 9.003], [2.486, 7.43, 12.378], [4.138, 5.215, 8.466], [7.196, 8.347, 6.192], [0.151, 5.744, 9.391], [7.146, 8.159, 12.114], [2.698, 9.82, 10.287], [4.295, 0.564, 14.873], [1.733, 8.765, 9.5], [7.986, 1.656, 15.25], [1.435, 9.415, 8.043], [3.192, 10.084, 6.155], [8.231, 4.339, 5.502], [9.874, 1.669, 12.402], [5.116, 2.912, 7.929], [6.744, 0.899, 8.718], [8.424, 6.884, 9.889], [7.1, 5.345, 6.184], [7.702, 2.66, 7.23], [7.386, 6.855, 8.688], [2.57, 7.361, 9.668], [7.171, 6.848, 5.504], [0.999, 4.506, 9.984], [5.092, 5.673, 9.7], [4.257, 1.905, 12.163], [2.791, 2.483, 12.475], [4.248, 10.304, 9.994], [9.98, 6.936, 10.312], [6.954, 9.537, 11.282], [1.708, 10.411, 6.787], [7.702, 8.119, 7.721], [9.097, 1.572, 5.414], [7.992, 6.126, 15.65], [8.973, 6.698, 14.463], [4.488, 10.1, 8.384], [6.295, 1.896, 7.526], [0.248, 8.36, 10.066], [10.284, 10.271, 14.199], [5.653, 8.899, 6.21], [4.717, 10.113, 6.775], [10.487, 3.394, 6.717], [2.122, 5.11, 10.969], [2.808, 6.58, 11.093], [4.426, 6.179, 11.129], [4.662, 5.942, 23.586], [5.894, 3.944, 17.533], [7.53, 7.701, 18.954], [6.1, 9.446, 22.059], [1.103, 0.158, 15.695], [8.504, 0.51, 18.969], [0.073, 4.208, 13.959], [6.511, 0.588, 19.352], [4.414, 7.519, 19.394], [4.539, 0.578, 18.741], [3.69, 3.068, 19.049], [0.947, 8.345, 15.423], [2.22, 5.944, 23.534], [0.85, 2.445, 22.054], [9.912, 9.444, 23.586], [4.986, 0.695, 21.768], [3.673, 5.64, 19.409], [0.092, 3.885, 16.104], [6.097, 9.103, 19.962], [10.234, 7.695, 21.771], [6.001, 8.298, 15.943], [4.987, 7.694, 21.772], [9.429, 7.832, 19.083], [10.236, 4.195, 21.77], [8.02, 0.119, 16.642], [2.22, 2.445, 23.527], [9.991, 10.422, 16.957], [8.766, 4.193, 23.163], [6.103, 2.444, 22.064], [5.313, 4.258, 19.343], [9.912, 5.944, 23.585], [0.865, 7.829, 19.388], [5.05, 7.609, 17.586], [4.986, 4.193, 21.771], [2.262, 0.692, 21.572], [8.427, 4.56, 15.713], [0.851, 5.945, 22.06], [2.22, 9.448, 23.532], [3.514, 4.192, 23.16], [7.471, 2.447, 23.542], [7.514, 4.19, 21.579], [2.898, 10.112, 14.862], [2.036, 4.21, 19.312], [10.32, 1.144, 18.645], [7.514, 0.7, 21.579], [1.015, 2.369, 19.861], [7.513, 7.694, 21.578], [4.661, 9.444, 23.583], [3.514, 0.693, 23.157], [6.179, 2.498, 19.986], [6.1, 5.943, 22.061], [0.918, 2.101, 15.201], [3.515, 7.693, 23.161], [7.47, 9.448, 23.532], [7.044, 9.228, 17.691], [2.264, 4.196, 21.573], [0.74, 9.858, 19.865], [8.765, 7.694, 23.162], [9.914, 2.443, 23.583], [10.234, 0.694, 21.768], [1.498, 3.95, 17.475], [1.73, 0.699, 17.739], [4.661, 2.442, 23.586], [6.202, 6.185, 19.803], [4.825, 8.066, 14.197], [2.73, 0.394, 19.45], [7.471, 5.945, 23.534], [3.06, 8.938, 19.492], [0.948, 5.89, 19.954], [2.263, 7.694, 21.577], [0.851, 9.444, 22.058], [8.766, 0.694, 23.162], [1.756, 7.464, 17.723], [6.539, 6.486, 14.974], [4.0, 1.904, 15.661], [9.657, 8.472, 14.626], [0.184, 5.89, 16.307], [7.79, 6.825, 17.094], [8.543, 0.625, 13.639], [4.605, 2.125, 17.421], [7.894, 9.256, 15.148], [1.026, 2.631, 13.238], [6.636, 1.428, 17.489], [9.473, 2.699, 17.461], [2.848, 8.07, 14.193], [8.059, 3.294, 11.5], [5.95, 6.944, 12.983], [5.427, 3.061, 12.219], [9.178, 5.306, 13.047], [5.426, 10.189, 15.646], [7.514, 3.07, 16.708]]}, "structure_after_r2SCAN": {"cell_angstrom": [10.5, 10.5, 29.0], "elements": "Si O O O O O O O O O Si O Si O O Si Si Si O O O O Si O O O O O Si O O Si O O O Si Si O O O O O O O O Si O Si O O Si Si Si O Si Si Si Si O O Si O O Si O O O Si O O Si O O O Hf Hf Hf O O Hf Hf O O O O Hf O O O Hf O O Hf O O O Hf O O Hf Hf Hf O Hf O O O O Hf O Hf O O O Hf Hf O O O O Hf O Hf O Hf O O O O Hf O O O O O O O Hf O O O O Hf Hf O O O Mg O O Sc Mg O Sc O O Sc O Sc O Sc O Sc", "tags": "1011111110001011000010010010010011111100010010001011111110001100110001112112111111112222111212121212212112212222211121222121221212221121112112221111111111111111111", "positions_angstrom": [[6.516, 3.985, 11.627], [1.604, 3.578, 8.824], [9.118, 1.615, 9.763], [0.025, 3.577, 10.924], [6.893, 5.241, 12.575], [8.013, 9.682, 10.002], [7.196, 0.375, 12.122], [6.091, 4.506, 10.145], [5.371, 9.436, 10.723], [5.848, 6.997, 9.187], [1.526, 3.075, 7.291], [8.261, 9.441, 5.56], [9.318, 2.48, 11.079], [1.726, 1.472, 7.226], [10.016, 6.5, 11.852], [1.132, 6.94, 16.172], [8.939, 3.014, 6.206], [4.393, 4.19, 7.233], [9.164, 0.213, 7.683], [5.529, 4.785, 6.174], [4.282, 1.296, 10.608], [5.599, 0.946, 6.388], [9.341, 0.075, 6.065], [2.426, 6.519, 15.324], [7.541, 5.536, 7.744], [2.897, 3.779, 6.627], [4.5, 0.773, 13.242], [0.413, 10.182, 5.803], [8.28, 0.438, 9.003], [2.374, 7.44, 12.286], [4.138, 5.215, 8.466], [7.196, 8.347, 6.192], [0.132, 5.756, 9.377], [7.114, 8.204, 12.13], [2.682, 9.803, 10.285], [4.045, 0.542, 14.799], [1.718, 8.755, 9.493], [7.736, 1.671, 15.196], [1.435, 9.415, 8.043], [3.192, 10.084, 6.155], [8.231, 4.339, 5.502], [9.811, 1.719, 12.403], [5.116, 2.912, 7.929], [6.744, 0.899, 8.718], [8.408, 6.882, 9.895], [7.1, 5.345, 6.184], [7.702, 2.66, 7.23], [7.386, 6.855, 8.688], [2.552, 7.346, 9.603], [7.171, 6.848, 5.504], [0.97, 4.509, 9.967], [5.082, 5.68, 9.693], [4.177, 1.912, 12.13], [2.716, 2.512, 12.411], [4.223, 10.3, 9.988], [9.963, 6.937, 10.32], [6.923, 9.553, 11.256], [1.708, 10.411, 6.787], [7.702, 8.119, 7.721], [9.097, 1.572, 5.414], [7.742, 6.118, 15.591], [8.738, 6.712, 14.433], [4.488, 10.1, 8.384], [6.295, 1.896, 7.526], [0.239, 8.356, 10.068], [10.045, 10.261, 14.142], [5.653, 8.899, 6.21], [4.717, 10.113, 6.775], [10.487, 3.394, 6.717], [2.106, 5.099, 10.942], [2.766, 6.578, 11.038], [4.388, 6.202, 11.102], [4.325, 5.921, 23.501], [5.609, 3.939, 17.468], [7.207, 7.688, 18.895], [5.764, 9.424, 21.974], [0.868, 0.149, 15.645], [8.199, 0.486, 18.878], [-0.08, 4.24, 13.93], [6.195, 0.575, 19.264], [4.095, 7.513, 19.311], [4.239, 0.582, 18.65], [3.386, 3.054, 18.981], [0.697, 8.343, 15.368], [1.884, 5.923, 23.449], [0.514, 2.423, 21.969], [9.576, 9.422, 23.5], [4.649, 0.674, 21.683], [3.357, 5.625, 19.338], [-0.167, 3.863, 16.056], [5.768, 9.081, 19.878], [9.898, 7.673, 21.686], [5.743, 8.281, 15.896], [4.65, 7.672, 21.687], [9.108, 7.83, 19.015], [9.9, 4.174, 21.685], [7.739, 0.117, 16.583], [1.884, 2.423, 23.442], [9.714, 10.43, 16.868], [8.43, 4.171, 23.078], [5.767, 2.422, 21.979], [4.998, 4.246, 19.265], [9.576, 5.922, 23.5], [0.538, 7.808, 19.312], [4.768, 7.594, 17.517], [4.649, 4.171, 21.686], [1.925, 0.67, 21.487], [8.172, 4.55, 15.624], [0.515, 5.924, 21.974], [1.884, 9.426, 23.447], [3.177, 4.17, 23.075], [7.134, 2.425, 23.456], [7.177, 4.168, 21.494], [2.64, 10.116, 14.724], [1.737, 4.203, 19.25], [10.022, 1.103, 18.578], [7.177, 0.678, 21.494], [0.718, 2.34, 19.782], [7.176, 7.672, 21.493], [4.324, 9.422, 23.498], [3.178, 0.671, 23.072], [5.86, 2.482, 19.901], [5.764, 5.921, 21.976], [0.675, 2.09, 15.138], [3.178, 7.671, 23.076], [7.134, 9.426, 23.447], [6.754, 9.221, 17.629], [1.927, 4.174, 21.488], [0.425, 9.848, 19.768], [8.429, 7.672, 23.076], [9.578, 2.421, 23.498], [9.898, 0.672, 21.682], [1.23, 3.922, 17.409], [1.455, 0.677, 17.651], [4.325, 2.42, 23.501], [5.885, 6.17, 19.729], [4.61, 8.06, 14.112], [2.435, 0.404, 19.378], [7.134, 5.924, 23.449], [2.779, 8.957, 19.446], [0.616, 5.868, 19.872], [1.927, 7.672, 21.492], [0.514, 9.423, 21.973], [8.43, 0.672, 23.077], [1.481, 7.465, 17.669], [6.297, 6.478, 14.908], [3.718, 1.888, 15.565], [9.388, 8.492, 14.572], [-0.064, 5.876, 16.254], [7.51, 6.8, 17.039], [8.401, 0.711, 13.592], [4.318, 2.132, 17.334], [7.623, 9.252, 15.11], [0.952, 2.7, 13.226], [6.347, 1.429, 17.406], [9.181, 2.687, 17.399], [2.632, 8.064, 14.124], [8.008, 3.328, 11.508], [5.819, 7.003, 12.929], [5.368, 3.05, 12.22], [9.036, 5.339, 13.026], [5.123, 10.156, 15.628], [7.242, 3.068, 16.646]]}, "run_times": ["melt and quench of 2 cells with the learned potential PET-MAD, 64 runs (163 atoms): 2,967 to 6,470 s each on 4 vCPUs (AMD EPYC, Intel Xeon).", "r²SCAN relaxation, 128 runs (163 atoms): 99 to 826 s each on 16 vCPUs (AMD EPYC, Intel Xeon).", "HSE06 single point, 4 runs (163 atoms): 669 to 952 s each on 16 vCPUs (Intel Xeon)."]}